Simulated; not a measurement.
{"formula": "Ta3Ge2", "space_group": "P4/mbm", "property": "electric field gradients and quadrupole couplings", "method": {"name": "r²SCAN", "program": "dft", "known_error": "In our tests on 74 crystals, 83 quadrupole couplings of various elements lay typically 10% from the measured ones, and within 25% four times in five, though small ones can be far off."}, "notes": ["The gradients are for atoms at rest. Vzz is the tensor's principal value of largest size. A coupling is the size of eQVzz/h, for the isotope's tabulated quadrupole moment Q (Stone, IAEA, INDC(NDS)-0833, 2021). A site's number counts its element's sites in the structure's order.", "Spin–orbit coupling is left out, which can move the gradients at and beside Ta. In our tests it moved some heavy elements' by next to nothing, and Bi's in Bi₂Se₃ by over half."], "caution": "Some of these results are doubtful; see the notes after them.", "structure": {"cell": {"a": 6.814, "c": 3.548}, "sites": [["Ta", "2a", 0, 0, 0], ["Ta", "4h", 0.1663, 0.6663, 0.5], ["Ge", "4g", 0.3658, 0.8658, 0]], "relaxed_in": "r²SCAN", "starting_structure": "a calculated one from the Open Quantum Materials Database"}, "values": {"sites": {"Ta1": {"Vzz_1e21_V_per_m2": -3.76, "asymmetry": 0.0, "isotope": "181Ta", "quadrupole_coupling_size_MHz": 288, "highest_NQR_line_MHz": 61.7}, "Ta2": {"Vzz_1e21_V_per_m2": -6.67, "asymmetry": 0.23, "isotope": "181Ta", "quadrupole_coupling_size_MHz": 511, "highest_NQR_line_MHz": 109}, "Ge": {"Vzz_1e21_V_per_m2": 6.41, "asymmetry": 0.4, "Vzz_axis": "at right angles to c (towards a neighbouring Ge)", "isotope": "73Ge", "quadrupole_coupling_size_MHz": 30.4, "highest_NQR_line_MHz": 5.0}}}, "ground_state": {"method": "r²SCAN", "program": "dft", "energy_above_hull_meV_per_atom": 77, "magnetic_order": "none"}, "notes_on_the_results": {"notes": ["By Löwdin's projections, Ge's p orbital along the axis of Vzz holds 0.93 electrons, and the two across it 1.07 each on average. These counts move charge from anions to cations, so they compare only between sites with like neighbours, and to about 0.03 electron. In our tests an imbalance of under 0.2 electron followed the gradient poorly.", "At Ta1 and Ta2, a coarser mesh of k-points may change the gradient by up to a quarter, or by 0.04 × 10²¹ V/m² where it is small."]}, "run_times": {"this_property": ["r²SCAN single point with electric field gradients (10 atoms, 2,400 k-points): 14 s on 16 vCPUs (AMD EPYC).", "r²SCAN single point with electric field gradients (10 atoms, 1,152 k-points): 29 s on 4 vCPUs (AMD EPYC).", "r²SCAN single point (10 atoms, 500 k-points): 22 s on 4 vCPUs (AMD EPYC).", "Together these used 7.1 vCPU-minutes."]}}